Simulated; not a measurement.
{"formula": "MnAu6In2", "space_group": "P4_2/mnm", "property": "orbital make-up of the electronic states", "method": {"name": "r²SCAN, with Löwdin's projections of the states", "program": "our DFT code", "known_error": "In our tests on 61 crystals, our DFT code and VASP agreed within 0.05 eV on a centre and 1 point on a share nine times in ten, but another choice of orbitals often changes a share by 10 to 60% of itself, and typically moves a centre by 0.1 eV, or by 0.3 for an early metal's d and 0.7 for a metal's p."}, "notes": ["Our DFT code projects the states on free atoms' orbitals, made orthogonal by Löwdin's method, and our own script averages over energy, so counts and shares are approximate.", "A shell's centre is the mean energy of the middle 80% of its filled states, over all its element's atoms, and its marks are the means around their 10% and 90% points. Its count includes its share of the bonds, so a formally empty shell has one too.", "Energies are from the Fermi level, and states are counted down to −12 eV, or −17 for In 5s and In 5p. A shell may have gaps between its marks, so its centre is a mean and needn't be a level. Weight in a distant band can pull a mark far out, and the centre too.", "Densities of states are of both spins, and are converged to about 5%, except beside narrow peaks and in dips. Those at the Fermi level are averaged over about 0.1 eV, so beside a steep edge they take in its tail.", "The rest of the states lies in shells that aren't named, such as most elements' outer s, or in no orbital, as between the atoms. Most metals' empty p shells aren't projected on, so their neighbours' counts and shares take in part of that weight.", "These states are calculated without spin–orbit coupling, which would split Au 5d and In 5p.", "The remaining notes are on the crystal's structure and ground state.", "r²SCAN can give a metal moments that are too large, or that the real one lacks, and can choose the wrong order."], "caution": "The crystal's structure or ground state is in some doubt; see the notes after the results.", "structure": {"cell": {"a": 8.709, "c": 4.299}, "sites": [["Mn", "2a", 0, 0, 0], ["Au", "4f", 0.3539, 0.3539, 0], ["Au", "8i", 0.0117, 0.3276, 0], ["In", "4g", 0.3169, 0.6831, 0]], "relaxed_in": "r²SCAN", "starting_structure": "a calculated one from the Alexandria database"}, "values": {"filled_shells": {"Mn 3d": {"electrons_per_atom": 5.5, "centre_eV": -3.66, "lower_mark_eV": -5.6, "upper_mark_eV": -2.0}, "Au 5d": {"electrons_per_atom": 9.7, "centre_eV": -4.87, "lower_mark_eV": -6.4, "upper_mark_eV": -3.2}, "In 5s": {"electrons_per_atom": 1.3, "centre_eV": -6.52, "lower_mark_eV": -9.3, "upper_mark_eV": -1.1}, "In 5p": {"electrons_per_atom": 2.6, "centre_eV": -4.23, "lower_mark_eV": -7.5, "upper_mark_eV": -0.7}}, "states_at_the_fermi_level_per_eV_per_atom": 0.33, "mean_states_per_eV_per_atom_in_ranges_from_the_fermi_level": {"−1.5 to 0 eV": 0.31, "−0.3 to 0 eV": 0.31, "0 to 0.3 eV": 0.34, "0 to 1.5 eV": 0.38}, "shares_at_the_fermi_level_percent": {"In 5p": 26, "Au 5d": 17, "Mn 3d": 14, "In 5s": 8, "the rest": 35}, "states_at_the_fermi_level_per_eV_per_atom_of_its_element": {"Mn 3d": 0.41, "Au 5d": 0.086, "In 5s": 0.12, "In 5p": 0.39}}, "ground_state": {"method": "r²SCAN", "program": "our DFT code", "energy_above_hull_meV_per_atom": 66, "magnetic_order": "antiferromagnetic"}, "notes_on_the_results": {"notes": ["Within 1.5 eV of the Fermi level the density of states, per eV and atom and averaged over about 0.1 eV, is highest (0.50) at the upper end of that range. Within 1.5 eV of the Fermi level it is lowest (0.27) at −0.50 eV.", "The remaining notes are on the crystal's structure and ground state.", "In its magnetic order, a distortion strains the crystal by up to 1.0%, which is averaged out in the structure that is given."]}, "run_times": {"this_property": ["Our DFT code, r²SCAN single point with density of states (36 atoms, 72 k-points, 540-point k-mesh for the density of states, spin-polarised): 8.2 min on 16 vCPUs (Intel Xeon)."]}}